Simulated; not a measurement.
{"formula": "Sc2ZrNi4Ge4", "space_group": "Immm", "property": "plasma frequency and Fermi velocity", "method": {"name": "r²SCAN", "program": "The DFT code and BoltzTraP2 26.3.1", "known_error": "In our tests on 28 metals, its plasma frequencies missed the measured ones by 13% in the median and were mostly too high, most of all in the magnets Fe and FeSn, at 1.7 and 2.6 times the measured."}, "notes": ["BoltzTraP2 interpolated the bands from 520 irreducible k-points. The sums over the Fermi surface are at 300 K, without spin–orbit coupling. The plasma frequency is Drude's, unscreened. All electrons are taken to have one mean free path λ, which isn't calculated. Correlations that make electrons heavier are left out."], "values": {"plasma_frequency_eV": 2.7, "rms_fermi_velocity_1e5_m_per_s": 2.68, "resistivity_times_mean_free_path_1e-16_ohm_m2": 20.6, "lowest_plasma_frequency_eV": 2.24, "highest_plasma_frequency_eV": 3.17, "resistivity_times_mean_free_path_along_best_axis_1e-16_ohm_m2": 17.8, "resistivity_times_mean_free_path_along_worst_axis_1e-16_ohm_m2": 28.8}, "structure": {"cell": {"a": 3.885, "b": 6.557, "c": 12.858}, "sites": [["Sc", "4i", 0, 0, 0.3727], ["Zr", "2b", 0, 0.5, 0.5], ["Ni", "8l", 0, 0.1968, 0.1782], ["Ge", "4g", 0, 0.3011, 0], ["Ge", "4j", 0.5, 0, 0.218]], "relaxed_in": "r²SCAN", "starting_structure": "a calculated one from the Open Quantum Materials Database"}, "ground_state": {"method": "r²SCAN", "program": "dft", "energy_above_hull_meV_per_atom": 2, "magnetic_order": "none"}, "notes_on_the_results": {"notes": ["The plasma frequency is 3.17 eV along a, 2.61 along c and 2.24 along b, with a root mean square of 2.70. On their own k-mesh, these sums have 0.58 states per eV and atom at the Fermi level.", "The resistivity times λ is 17.8 × 10⁻¹⁶ Ω m² along a, 18.3 along c and 28.8 along b, with a harmonic mean of 20.6."]}, "run_times": {"this_property": ["r²SCAN single point with band energies, 5 runs (11 atoms, 300 k-points): from 10 s (bands at 77 k-points) to 22 s (bands at 520 k-points) on 16 vCPUs (AMD EPYC), summing to 86 s.", "BoltzTraP2, band interpolation and Boltzmann transport, 3 runs (11 atoms, 6 bands): from 3 s (77 irreducible k-points) to 3 s (520 irreducible k-points) on 4 vCPUs (AMD EPYC), summing to 9 s.", "Together these used 24 vCPU-minutes."]}}